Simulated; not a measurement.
{"formula": "Cs2CO3", "space_group": "Pnma", "property": "relaxed structure and ground state", "method": {"name": "BLYP", "program": "dft", "in_general": "The crystal is relaxed with density functional theory in a plane-wave PAW code, using BLYP, a GGA functional, with spin. DFT starts from a learned potential's guess (PET-MAD or PET-OMat) where that lies near the starting structure, and from the starting structure too where the guess goes far. A few collinear magnetic orders are tried wherever a moment survives, and the relaxation keeps the starting symmetry unless such an order lowers it. All this is at 0 K, for perfectly ordered crystals, without zero-point energy, spin–orbit coupling, a Hubbard U or long-range dispersion forces."}, "values": {"volume_Å3_per_atom": 24.06, "density_g_per_cm3": 3.75, "formation_energy_eV_per_atom": -1.753, "band_gap_eV": 2.92, "least_direct_gap_eV": 2.92, "magnetic_order": "none"}, "structure": {"cell": {"a": 8.417, "b": 6.356, "c": 10.792}, "sites": [["Cs", "4c", 0.0166, 0.25, 0.2152], ["Cs", "4c", 0.1692, 0.25, 0.582], ["C", "4c", 0.2663, 0.25, 0.9144], ["O", "4c", 0.3033, 0.25, 0.0324], ["O", "8d", 0.2496, 0.0716, 0.8555]], "relaxed_in": "BLYP", "starting_structure": "a calculated one from the Materials Project", "before_relaxation": {"space_group": "P2_1/c", "cell": {"a": 6.166, "b": 10.399, "c": 7.989, "beta": 97.02}, "sites": [["Cs", "4e", 0.2385, 0.2163, 0.4773], ["Cs", "4e", 0.2582, 0.5834, 0.3183], ["C", "4e", 0.2542, 0.5803, 0.7367], ["O", "4e", 0.0982, 0.6262, 0.8141], ["O", "4e", 0.2415, 0.0364, 0.1774], ["O", "4e", 0.4234, 0.6504, 0.7154]]}}, "notes_on_the_results": {"notes": ["Relaxed Cs₂CO₃: space group Pnma, 24 atoms in the primitive cell, 24.06 Å³ per atom, 3.75 g/cm³", "The crystal began in space group P2_1/c with 24 atoms in the primitive cell, and ended within 0.03 Å of this higher symmetry.", "Neighbours: Cs1 has 6 O at 3.12 to 3.26 Å [CsO₆ octahedron, angles 79 to 114°]. Cs2 has 9 O (7 at 3.23 to 3.32 and 2 at 3.77 Å) and 4 C (1 at 3.39, 1 at 3.68 and 2 at 3.70 Å). C has 3 O at 1.31 Å and 1 Cs at 3.39 Å. O1 has 1 C at 1.31 Å and 5 Cs at 3.12 to 3.32 Å. O2 has 1 C at 1.31 Å and 5 Cs (4 at 3.13 to 3.26 and 1 at 3.77 Å).", "DFT ends in this structure both from the starting structure and from a learned potential's guess.", "Formation energy: −1.753 eV per atom, from bcc Cs (space group Im-3m), graphite (space group P6_3/mmc) and O₂ molecules.", "Magnetism: no moments survive from a start with parallel spins.", "Band gap (BLYP): 2.92 eV, direct, at Γ."]}, "run_times": {"this_calculation": ["The learned potential PET-MAD, first guess at the structure, which DFT may not use (24 atoms): 13 s on 4 vCPUs (Intel Xeon).", "BLYP single point, 2 runs (24 atoms, 24 k-points, spin-polarised): 45 s each on 4 vCPUs (Intel Xeon).", "BLYP relaxation, 3 runs (24 atoms): from 15 s (24 k-points, 10 steps) to 34 s (72 k-points, 2 steps) on 16 vCPUs, summing to 71 s.", "BLYP relaxation, 2 runs (24 atoms, 12 k-points): 13 s (2 steps) and 24 s (8 steps) on 4 vCPUs (Intel Xeon).", "BLYP single point with band energies (24 atoms, 24 k-points, bands at 68 k-points): 15 s on 16 vCPUs (Intel Xeon).", "BLYP single point with band energies (24 atoms, 24 k-points, bands at 5 k-points): 19 s on 4 vCPUs (Intel Xeon).", "Together these used 34 vCPU-minutes."]}}